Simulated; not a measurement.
{"formula": "LiTl2MoF6", "space_group": "Fm-3m", "property": "band gap and magnetic moments under pressure", "method": {"name": "r²SCAN+U (U = 2.7 eV on Mo), from cells of slightly less and more volume with the shape and atoms relaxed, at 0 K", "program": "dft", "known_error": "In our tests of r²SCAN on nine mostly stiff crystals without moments, the gap's dE/d ln V was on average 1.0 eV from the measured one and its dE/dP 7 meV per GPa, though a soft crystal's error per GPa can be many times that, and those tests say nothing of a magnet's slopes."}, "notes": ["The slopes leave out spin–orbit coupling, which can change them.", "The remaining notes are on the crystal's structure and ground state.", "The gap in r²SCAN+U may be too narrow, but a U on Mo or W can also open a gap in a crystal that is really a metal.", "r²SCAN+U can choose the wrong magnetic order, or give one to a crystal that really has none."], "caution": "The crystal's structure or ground state is in some doubt; see the notes after the results.", "structure": {"cell": {"a": 8.361}, "sites": [["Li", "4a", 0, 0, 0], ["Tl", "8c", 0.25, 0.25, 0.25], ["Mo", "4b", 0.5, 0.5, 0.5], ["F", "24e", 0.2518, 0, 0]], "relaxed_in": "r²SCAN+U (U = 2.7 eV on Mo)", "starting_structure": "a calculated one from the Alexandria database"}, "values": {"gap_slope_with_pressure_meV_per_GPa": 35.6, "gap_slope_with_log_volume_eV": -1.85, "least_direct_gap_slope_with_log_volume_eV": -1.85, "log_moment_slope_with_log_volume": 0.01, "hydrostatic_bulk_modulus_GPa": 52.1}, "ground_state": {"method": "r²SCAN+U", "program": "dft", "energy_above_hull_meV_per_atom": 0, "band_gap_eV": 3.5, "band_gap_with_spin_orbit_eV": 3.26, "magnetic_order": "ferromagnetic", "kind_of_order_is_decided_in_this_method": false}, "notes_on_the_results": {"notes": ["With 2% less and more volume (steps of 0.02 in ln V), and the shape and atoms relaxed, in the same magnetic order, the pressure changes by +1.10 and −0.98 GPa, which is a bulk modulus of 52.1 GPa.", "The r²SCAN+U gap changes by +36 meV when squeezed and by −38 meV when stretched, so dE/d ln V is −1.85 eV and dE/dP is 35.6 meV per GPa.", "The gap stays direct, so the least direct gap has nearly the same slope.", "The integral of the spin density's size, which is 0.31 μB per atom, changes by −0.02% when squeezed and by +0.01% when stretched, so d ln m/d ln V is 0.01. The net moment doesn't change.", "The remaining notes are on the crystal's structure and ground state.", "The magnetic order is undecided, since the lowest states are too close to rank with confidence.", "The gap depends on the order: in r²SCAN+U and on the same k-points, another state, with opposed spins and no net moment, has a gap that is 0.06 eV wider."]}, "run_times": {"this_property": ["r²SCAN+U relaxation in a fixed cell, 3 runs (10 atoms, 7×7×7 k-mesh, spin-polarised): from 5 s (1 step) to 8 s (3 steps) on 16 vCPUs (Intel Xeon), summing to 21 s.", "r²SCAN+U single point with band energies, 3 runs (10 atoms, 7×7×7 k-mesh, bands at 23 k-points, spin-polarised): 14 to 20 s each on 4 vCPUs (Intel Xeon), summing to 48 s.", "Together these used 8.8 vCPU-minutes."]}}